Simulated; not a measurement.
{"conductor": "Ru (hcp)", "grain_boundary": "asymmetric 70° boundary (10 -6 -4 1)/(8 -6 -2 -9)", "guest": "S", "series": ["One S atom in each repeat of the asymmetric 70° boundary (10 -6 -4 1)/(8 -6 -2 -9) of Ru (hcp)"], "method_of_the_energies": "Plane-wave PAW DFT in our DFT code, at 0 K, without vibrations or spin–orbit coupling. The periodic cell has 238 atoms, and two boundaries about 16 Å apart, which an inversion makes alike. r²SCAN relaxed its atoms (to 0.015 eV/Å, on a coarser mesh, and without the program's test for saddles) and its third vector. The energies are single points on a mesh of 20 k-points in the whole zone, in a single layer along the normal, with a Gaussian smearing of 0.15 eV extrapolated to none, and with the search for lower electronic states on. Those in PBEsol and RPBE are on r²SCAN's structures, scaled evenly to each method's own bulk volume. The plane waves fade out smoothly around 540 eV in r²SCAN, 510 eV in PBEsol and 510 eV in RPBE. The segregation energy is the cost of moving the guest to the boundary from the perfect crystal, so a negative one favours the boundary. In the perfect crystal the guest has the lowest of 3 forms that r²SCAN relaxed, in holes that a learned potential proposed or in an atom's place. That cell is fixed, and has 144 sites and 66 k-points. Any of the host's atoms that are gained or lost count at the bulk's energy. The clean boundary has the same cutoffs and k-points.", "method_of_the_resistance": "Landauer transmission at zero bias between two semi-infinite perfect crystals, from plane-wave PAW DFT in our DFT code, in r²SCAN, PBEsol and LAK (the meta-GGA of Lebeda, Aschebrock and Kümmel), all on one structure. The junction's potential comes from a slab of 344 atoms, with about 15 Å or more of each crystal, k-points that span 38 Å or more, a Gaussian smearing of 0.1 eV and no search for lower electronic states. Each crystal's potential comes from a bulk run of its own. The plane waves fade out smoothly around 540 eV in r²SCAN, 510 eV in PBEsol and 570 eV in LAK. The conductance per area, G, is averaged over the electrons' energies at 300 K, with the atoms at rest, and is summed over 52 inequivalent k-points in r²SCAN, on a fixed mesh of 10×10. With G₁ and G₂ the perfect crystals' ballistic conductances, the specific resistance is 1/G − (1/G₁ + 1/G₂)/2, a formula that takes the arriving electrons' directions to be randomised. 1 fΩ m² is 10⁻¹⁵ Ω m². The junction is one boundary of the periodic cell, cut midway to the next on each side, and not relaxed again. The program's second, refined self-consistent run was left out.", "structure_found_by": "The clean boundary is the lowest that r²SCAN relaxed after a search on learned potentials. The learned potential PET-MAD relaxed one S atom in each of 152 of the boundary's holes, which gave 76 unlike sites that lie within 4 Å of its plane and beside a disturbed atom. This series takes that potential's three lowest, and others spread evenly over its ranks. This one was number 3 from the lowest, and r²SCAN relaxed it, with no annealing. The guests repeat with the cell.", "tests": "For three lone O and C atoms at such boundaries in Ru and Cu, finer meshes at the boundary changed the segregation energy by at most 0.025 eV (2.5%). A finer sum over k-points, with 15 Å of each crystal in place of 11, changed the added resistance by at most 3% of itself. Thicker grains weren't tested with a guest. Without one, grains about 1.7 times as thick changed the resistance by 7% in MoSi2, by 4% in Cu and by under 2% in seven other conductors. On 15 ordered grain boundaries in 11 conductors, 25 Å of each crystal in the slab changed the resistance by at most 0.5%. As a second code, SIESTA with TBtrans repeated 21 of our smaller general boundaries and faults in PBEsol, on the same structures and by the same formula. Of those, 9 had guests, and all were drawn at random. Our DFT code's whole resistance differed from SIESTA's by a median 0.9%, and by at most 19%.", "lab_check": "We found no usable measurement of what a known amount of an impurity adds to a boundary's resistance. On elemental metals' clean boundaries this method missed its lab check, as in earlier studies, since real polycrystals resisted up to several times as much. These energies haven't been compared with measurements.", "geometry": {"chosen": "At random, from the boundaries with unlike planes on the two sides that fit a small periodic cell, are turned by over 15° and lie over 10° from a symmetric one. It stands for a general boundary, but isn't a draw from a real film's.", "lower grain": {"plane": "(10 -6 -4 1)", "along_x": "[0 -1 1 -2]"}, "upper grain": {"plane": "(8 -6 -2 -9)", "along_x": "[-2 -5 7 0]"}, "disorientation_deg": 70, "that_smallest_equivalent_rotation's_axis_from_the_boundary's_normal_deg": 36, "largest_strain_of_either_grain_in_the_plane_percent": 0.14, "r²SCAN_lattice_constants_A": [2.704, 2.704, 4.262]}, "guests_per_nm2": 0.99, "segregation_energy_eV": {"r²SCAN": -2.73, "PBEsol": -2.79, "RPBE": -2.53}, "resistance": {"r²SCAN": {"specific_resistance_fOhm_m2": 0.782, "conductance_per_fOhm_m2": 0.7061, "perfect_crystal's_ballistic_conductance_per_fOhm_m2": {"lower grain": 1.48, "upper grain": 1.69}, "percent_of_channels_reflected": {"lower grain": 52.4, "upper grain": 58.1}, "percent_that_must_reflect_for_want_of_a_channel_at_the_same_wavevector_of_this_cell": {"lower grain": 0.0, "upper grain": 12.0}, "change_in_the_resistance_on_every_other_k_point_percent": 0.1}, "PBEsol": {"specific_resistance_fOhm_m2": 0.782, "conductance_per_fOhm_m2": 0.7051, "perfect_crystal's_ballistic_conductance_per_fOhm_m2": {"lower grain": 1.48, "upper grain": 1.68}, "percent_of_channels_reflected": {"lower grain": 52.2, "upper grain": 58.0}, "percent_that_must_reflect_for_want_of_a_channel_at_the_same_wavevector_of_this_cell": {"lower grain": 0.0, "upper grain": 13.0}, "change_in_the_resistance_on_every_other_k_point_percent": -0.1}, "LAK": {"specific_resistance_fOhm_m2": 0.793, "conductance_per_fOhm_m2": 0.7013, "perfect_crystal's_ballistic_conductance_per_fOhm_m2": {"lower grain": 1.48, "upper grain": 1.69}, "percent_of_channels_reflected": {"lower grain": 52.8, "upper grain": 58.4}, "percent_that_must_reflect_for_want_of_a_channel_at_the_same_wavevector_of_this_cell": {"lower grain": 0.0, "upper grain": 12.0}, "change_in_the_resistance_on_every_other_k_point_percent": 0.1}}, "its_range_across_methods_as_percent_of_their_mean": 1.4, "resistivity_that_one_such_boundary_across_a_line_every_10_nm_would_add_uOhm_cm": {"r²SCAN": 7.82, "PBEsol": 7.82, "LAK": 7.93}, "the_clean_boundary": {"r²SCAN_energy_J_m2": 2.21, "specific_resistance_fOhm_m2": {"r²SCAN": 0.76, "PBEsol": 0.763, "LAK": 0.765}}, "added_resistance": {"fOhm_m2": {"r²SCAN": 0.023, "PBEsol": 0.019, "LAK": 0.028}, "as_percent_of_the_clean": {"r²SCAN": 3.0, "PBEsol": 2.5, "LAK": 3.6}, "agreement": "Every method has the resistance rise.", "fOhm_m2_on_every_other_k_point": {"r²SCAN": 0.021, "PBEsol": 0.018, "LAK": 0.025}}, "the_boundary": {"about": "In r²SCAN, against the perfect crystal with as many atoms. An atom is disturbed if its dozen or so nearest neighbours lie, as a root mean square, over 0.26 Å from their places on either side. Those counts, the distances and the holes are of the host's atoms alone. A guest's neighbours reach to 1.25 times its shortest bond to another element, allowing for the atoms' sizes.", "guests": [{"height_over_the_boundary's_plane_A": 0.9, "neighbours_A": [["Ru", 2.23], ["Ru", 2.26], ["Ru", 2.28], ["Ru", 2.29], ["Ru", 2.34], ["Ru", 2.4], ["Ru", 2.78]], "Voronoi_volume_A3": 11.9, "Bader_charge_e": -0.62}], "the_guest_in_the_bulk": {"sort": "in an atom's place", "neighbours_A": [["Ru", 2.35], ["Ru", 2.35], ["Ru", 2.52], ["Ru", 2.52], ["Ru", 2.55], ["Ru", 2.56], ["Ru", 2.81], ["Ru", 2.81]], "Voronoi_volume_A3": 13.7, "Bader_charge_e": -0.57}, "farthest_that_a_host_atom_moved_A": 0.85, "with_the_guests": {"repeat's_area_A2": 100.7, "excess_volume_A3_per_A2": 0.37, "disturbed_atoms_per_nm2": 38.7, "thickness_of_their_layer_A": 7.5, "change_in_pairs_within_3.24_A_per_nm2": {"Ru–Ru": -18.9}, "shortest_distances_A": {"Ru–Ru": {"here": 2.37, "in_the_bulk": 2.64}}, "roomiest_hole's_distance_to_its_atoms_A": {"here": 2.26, "in_the_bulk": 1.89}}, "clean": {"repeat's_area_A2": 100.7, "excess_volume_A3_per_A2": 0.29, "disturbed_atoms_per_nm2": 38.7, "thickness_of_their_layer_A": 6.9, "change_in_pairs_within_3.24_A_per_nm2": {"Ru–Ru": -16.9}, "shortest_distances_A": {"Ru–Ru": {"here": 2.39, "in_the_bulk": 2.64}}, "roomiest_hole's_distance_to_its_atoms_A": {"here": 2.11, "in_the_bulk": 1.89}}}, "structure": {"repeat_in_the_plane_A": [[9.7382, 0.0, 0.0], [4.1066, 10.3436, 0.0]], "lower_crystal": {"fills_the_heights_below_A": -0.134, "vectors_A": [[-9.7382, 0.0, 0.0], [-4.1066, -10.3436, 0.0], [-3.7427, -2.0334, 0.2681]], "atoms_A": [["Ru", 5.054, 1.687, -1.586], ["Ru", 3.558, 0.169, -0.022]]}, "atoms_between_A": [["Ru", 3.566, 0.164, -0.027], ["Ru", 10.279, 10.18, 0.027], ["Ru", 3.916, 8.487, 0.296], ["Ru", 6.55, 8.136, 0.313], ["Ru", 9.915, 6.445, 0.53], ["Ru", 2.805, 6.113, 0.573], ["Ru", 6.175, 4.417, 0.78], ["Ru", 8.794, 4.069, 0.803], ["Ru", 2.442, 2.373, 1.02], ["Ru", 5.06, 2.039, 1.081], ["Ru", 8.418, 0.348, 1.299], ["Ru", 1.322, 0.003, 1.36], ["Ru", 8.786, 8.662, 1.614], ["Ru", 11.405, 8.324, 1.658], ["Ru", 5.039, 6.631, 1.902], ["Ru", 7.659, 6.285, 1.918], ["Ru", 11.056, 4.591, 2.092], ["Ru", 3.928, 4.248, 2.139], ["Ru", 9.929, 2.209, 2.376], ["Ru", 7.303, 2.543, 2.394], ["Ru", 3.553, 0.512, 2.668], ["Ru", 6.163, 0.18, 2.724], ["Ru", 3.915, 8.848, 2.93], ["Ru", 6.528, 8.489, 3.013], ["Ru", 9.932, 6.808, 3.199], ["Ru", 2.792, 6.496, 3.276], ["Ru", 8.814, 4.417, 3.432], ["Ru", 6.171, 4.774, 3.496], ["Ru", 2.436, 2.704, 3.7], ["Ru", 5.053, 2.396, 3.739], ["Ru", 8.408, 0.706, 3.914], ["Ru", 1.326, 0.339, 4.024], ["Ru", 8.836, 8.998, 4.304], ["Ru", 11.42, 8.689, 4.392], ["Ru", 7.654, 6.634, 4.581], ["Ru", 5.033, 7.009, 4.613], ["Ru", 11.019, 4.909, 4.767], ["Ru", 3.91, 4.598, 4.769], ["Ru", 9.951, 2.546, 4.97], ["Ru", 7.275, 2.895, 5.069], ["Ru", 3.569, 0.838, 5.317], ["Ru", 6.175, 0.53, 5.479], ["Ru", 6.681, 8.811, 5.752], ["Ru", 9.906, 7.143, 5.91], ["Ru", 8.781, 4.779, 5.986], ["Ru", 12.426, 6.82, 5.992], ["Ru", 6.15, 5.196, 6.206], ["Ru", 5.01, 2.834, 6.293], ["Ru", 8.724, 0.437, 6.381], ["Ru", 2.354, 2.988, 6.435], ["Ru", 1.436, 0.515, 6.672], ["Ru", 4.295, 8.591, 6.742], ["Ru", 3.722, 4.988, 7.212], ["Ru", 11.417, 8.932, 7.243], ["Ru", 8.679, 9.577, 7.252], ["Ru", 9.578, 2.592, 7.427], ["Ru", 10.854, 5.015, 7.45], ["Ru", 7.539, 7.054, 7.512], ["Ru", 7.02, 1.977, 7.715], ["S", 9.611, 7.611, 8.117], ["Ru", 7.986, 4.419, 8.194], ["Ru", 4.299, 1.611, 8.301], ["Ru", 5.17, 6.667, 8.518], ["Ru", 6.208, 9.063, 8.535], ["Ru", 5.525, 4.001, 8.625], ["Ru", 1.704, 1.393, 8.899], ["Ru", 2.527, 6.343, 9.075], ["Ru", 2.803, 3.677, 9.126], ["Ru", 8.832, 0.961, 9.277], ["Ru", 3.622, 8.698, 9.28], ["Ru", 9.615, 5.906, 9.643], ["Ru", 9.981, 3.34, 9.76], ["Ru", 6.189, 0.586, 9.796], ["Ru", 10.746, 8.351, 9.928], ["Ru", 6.925, 5.571, 10.172], ["Ru", 7.337, 2.898, 10.216], ["Ru", 3.585, 0.196, 10.37], ["Ru", 8.058, 7.968, 10.4], ["Ru", 4.34, 5.224, 10.641], ["Ru", 4.713, 2.544, 10.709], ["Ru", 5.099, 10.196, 10.872], ["Ru", 5.465, 7.614, 10.938], ["Ru", 11.474, 4.866, 11.205], ["Ru", 2.116, 2.229, 11.326], ["Ru", 12.229, 9.836, 11.465], ["Ru", 12.586, 7.254, 11.501], ["Ru", 8.831, 4.479, 11.769], ["Ru", 9.226, 1.84, 11.786], ["Ru", 9.57, 9.453, 11.989], ["Ru", 9.962, 6.865, 12.053], ["Ru", 6.225, 4.113, 12.274], ["Ru", 6.59, 1.461, 12.298], ["Ru", 6.955, 9.093, 12.52], ["Ru", 7.348, 6.509, 12.56], ["Ru", 3.618, 3.745, 12.816], ["Ru", 3.978, 1.115, 12.856], ["Ru", 4.34, 8.733, 13.078], ["Ru", 4.724, 6.123, 13.099], ["Ru", 10.708, 3.377, 13.361], ["Ru", 1.354, 0.747, 13.389], ["Ru", 11.459, 8.37, 13.609], ["Ru", 11.842, 5.752, 13.651], ["Ru", 8.091, 2.995, 13.879], ["Ru", 8.474, 0.38, 13.929], ["Ru", 8.838, 7.997, 14.147], ["Ru", 9.216, 5.383, 14.198], ["Ru", 5.472, 2.627, 14.414], ["Ru", 5.85, 0.014, 14.458], ["Ru", 6.218, 7.631, 14.674], ["Ru", 6.593, 5.013, 14.72], ["Ru", 2.854, 2.269, 14.95], ["Ru", 7.333, 9.989, 14.992], ["Ru", 3.6, 7.256, 15.212], ["Ru", 3.977, 4.646, 15.258], ["Ru", 9.968, 1.897, 15.49], ["Ru", 4.713, 9.626, 15.535], ["Ru", 10.713, 6.889, 15.751], ["Ru", 11.09, 4.276, 15.798], ["Ru", 7.347, 1.529, 16.025], ["Ru", 11.833, 9.255, 16.069]], "upper_crystal": {"fills_the_heights_above_A": 16.177, "vectors_A": [[-9.7382, 0.0, 0.0], [-4.1066, -10.3436, 0.0], [0.7426, 4.988, 0.2679]], "atoms_A": [["Ru", 8.09, 6.519, 16.288], ["Ru", 8.468, 3.903, 16.333]]}}, "run_times": ["relaxations of the guest in the boundary's holes, on the learned potential PET-MAD (238 atoms): 1,394 s on 32 vCPUs (Intel Xeon).", "r²SCAN relaxation of the boundary with its guest, in our DFT code (238 atoms): 684 s on 32 vCPUs (Intel Xeon).", "r²SCAN single points of the grains' perfect crystals, in our DFT code, 2 runs (2 atoms): 10 to 12 s each on one H200.", "r²SCAN relaxation of the clean boundary, in our DFT code (236 atoms): 16 s on one H200.", "relaxations of the guest in the perfect crystal's holes, on the learned potential PET-MAD (145 atoms): 123 s on 32 vCPUs (AMD EPYC).", "r²SCAN relaxation of the guest in the perfect crystal, in our DFT code, 3 runs (144 to 145 atoms): 16 to 24 s each on one H200.", "r²SCAN single point of the perfect supercell, in our DFT code (144 atoms): 56 s on 16 vCPUs (AMD EPYC).", "r²SCAN single point of the guest in the perfect crystal, in our DFT code (144 atoms): 105 s on one H200.", "r²SCAN single point of the perfect supercell, in our DFT code (144 atoms): 72 s on one H200.", "PBEsol relaxation of the bulk, in our DFT code (2 atoms): 8 s on 16 vCPUs (AMD EPYC).", "PBEsol single point of the guest in the perfect crystal, in our DFT code (144 atoms): 54 s on one H200.", "PBEsol single point of the perfect supercell, in our DFT code (144 atoms): 40 s on one H200.", "RPBE relaxation of the bulk, in our DFT code (2 atoms): 9 s on 16 vCPUs (AMD EPYC).", "RPBE single point of the guest in the perfect crystal, in our DFT code (144 atoms): 59 s on one H200.", "RPBE single point of the perfect supercell, in our DFT code (144 atoms): 44 s on one H200.", "r²SCAN single point of the bicrystal with its guests, in our DFT code (238 atoms): 102 s on one H100.", "PBEsol single point of the bicrystal with its guests, in our DFT code (238 atoms): 49 s on one H100.", "PBEsol single points of the grains' perfect crystals, in our DFT code (2 atoms): 13 s on one H200.", "RPBE single point of the bicrystal with its guests, in our DFT code (238 atoms): 60 s on one H100.", "RPBE single points of the grains' perfect crystals, in our DFT code (2 atoms): 9 s on one H200.", "r²SCAN single point of the bicrystal, in our DFT code (236 atoms): 90 s on one H200.", "PBEsol single point of the bicrystal, in our DFT code (236 atoms): 50 s on one H200.", "RPBE single point of the bicrystal, in our DFT code (236 atoms): 46 s on one H200.", "r²SCAN transmission in our DFT code (344 atoms): 349 s on one H100.", "PBEsol transmission in our DFT code (344 atoms): 334 s on one H100.", "LAK transmission in our DFT code (344 atoms): 366 s on one H100.", "r²SCAN transmission in our DFT code (343 atoms): 297 s on one H200.", "PBEsol transmission in our DFT code (343 atoms): 279 s on one H200.", "LAK transmission in our DFT code (343 atoms): 324 s on one H200.", "r²SCAN relaxation of the boundary with its guests taken out again, in our DFT code (236 atoms): 840 s on 32 vCPUs (AMD EPYC 9755)."]}